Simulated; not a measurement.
{"formula": "Hf2FeAg", "space_group": "P4/mmm", "property": "magnetocrystalline anisotropy and orbital moments", "method": {"name": "r²SCAN with spin–orbit coupling, in the projected form, by second variation, summed by tetrahedra", "program": "dft", "known_error": "On 20 ferromagnetic metals in our tests, given their measured structures and orders, it had the measured easy direction for 16 and the anisotropy constant within a factor of two for 10, but another order can reverse its sign. r²SCAN has no unique form for spins that can tilt. On 60 random magnets with small cells, in the DFT code but with smearing, older PAW data and coarser k-meshes, the spin–orbit part in its multicollinear form, which we trust less, differed from the projected form's by a median of 21%, and had the other sign for 6. In the projected form, second variation came within 10% of self-consistent runs for 56 of the 58 of those that had both."}, "notes": ["With so heavy an element, second variation can be a third off a self-consistent result.", "The anisotropy is for 0 K, and includes the dipolar energy. We haven't tested the orbital moments against measurements.", "The remaining notes are on the crystal's structure and ground state.", "r²SCAN puts the magnetic metals Cr, Fe and Co too low in energy beside many of their compounds, so one that has been made can seem unstable, most of all where that element is among its competing phases.", "r²SCAN can give a metal moments that are too large, or that the real one lacks, and can choose the wrong order."], "structure": {"cell": {"a": 3.193, "c": 6.977}, "sites": [["Hf", "2g", 0, 0, 0.2196], ["Fe", "1c", 0.5, 0.5, 0], ["Ag", "1d", 0.5, 0.5, 0.5]], "relaxed_in": "r²SCAN", "starting_structure": "a calculated one from the Alexandria database"}, "values": {"anisotropy_constant_MJ_per_m3": -1.84, "anisotropy_energy_meV_per_magnetic_atom": -0.82, "easy_plane_at_right_angles_to": "c", "direction_is_clear_of_the_k_point_error": true, "orbital_moments_μB": {"spins along c": {"Hf": -0.034, "Fe": 0.044}, "spins along a": {"Hf": -0.028, "Fe": 0.035}}}, "ground_state": {"method": "r²SCAN", "program": "dft", "energy_above_hull_meV_per_atom": 100, "magnetic_order": "antiferromagnetic"}, "notes_on_the_results": {"notes": ["In the calculated order, spins are parallel out to 6.39 Å, and opposed in all of the Fe–Fe pairs at 6.98 Å and in none at 7.14 Å. The real crystal's pattern can be another.", "Spin–orbit coupling is added to the collinear state by second variation. In r²SCAN the spin moments within atomic spheres are Hf ±0.25, Fe ±1.69 μB.", "The spins lie in the plane at right angles to c. Along c they cost 0.82 meV per magnetic atom more, so K = −1.84 MJ/m³, to within about 0.26 from the k-points and how they are summed.", "In meV per magnetic atom, the energy along a less that along c is made of −0.57 from spin–orbit coupling in second variation with smearing, −0.23 from removing the smearing and −0.01 from the dipolar fields between the atoms (without a sample's shape). Half the change in each element's spin–orbit energy is Hf −0.50, Fe −0.01, Ag +0.08. That splits what two elements cause together equally between them, and would add up to the first part if second order were exact.", "Orbital moments are means over a site's atoms, projected on orthogonalised (Löwdin) atomic orbitals, in second variation, and positive where parallel to the atom's spin.", "The dipolar part is summed over the spin density of the run without spin–orbit coupling. It leaves out each atom's field on itself, taking an atom to be all the points that lie nearest to it.", "In its projected form, r²SCAN sees the spin density only along the direction that is being tested, so a tilt of the spins away from that direction has no exchange field.", "The finest k-mesh has 7,776 points. The directions' energies are summed on it by tetrahedra, which have no smearing but converge more slowly with the k-mesh. The density, the spin and orbital moments and the elements' shares have a Gaussian smearing of 0.1 eV. The PAW data and the cutoff, of 561 eV, are the defaults of the DFT code."]}, "run_times": {"this_property": ["r²SCAN single point (8 atoms, 288 k-points, spin-polarised): 31 s on 4 vCPUs (Intel Xeon).", "NumPy and SciPy, dipolar sum over the spin density: 5 s on 4 vCPUs (Intel Xeon).", "r²SCAN single point with force-theorem magnetic anisotropy, continued from the converged state, 2 runs (8 atoms, 288 k-points, spin-polarised): 4.2 min (2,304-point k-mesh for the non-self-consistent bands) and 9.9 min (7,776-point k-mesh for the non-self-consistent bands) on 4 vCPUs (Intel Xeon).", "Together these used 59 vCPU-minutes."]}}